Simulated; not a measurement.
{"fragment": "Ir(hfac)(CO)2", "formula": "IrC7HO4F6", "covered_by": "B*, 37 in the cell, or 23.0 a nm²", "abbreviations": {"hfac": "hexafluoroacetylacetonate, C5HO2F6"}, "face": "Ir(111)", "about": "Part of a network of reactions for the thermal atomic layer deposition of Ir on itself. The slab was cut from the crystal at rev-vdW-DF2's lattice (a = 3.859 Å), and is 11.1 Å thick, with its lowest 67% of atoms held. In rev-vdW-DF2's tests of this slab with Cl, CO and an adatom, a finer k-mesh than the energies' moved an energy of adsorption by up to 0.02 eV (1.0%), a wider cell (where the site was the same) by 0.05 eV (2.3%), and more held layers by 0.06 eV (2.9%), where the percentages are of those energies' mean size.", "method": "Plane-wave PAW DFT in our DFT code. rev-vdW-DF2 made the structures and vibrations, from starts that learned potentials proposed, and r²SCAN+rVV10, optB88-vdW and RPBE are single points on those structures. optB88-vdW is close kin to rev-vdW-DF2, so their agreement shows little. RPBE has no dispersion, so it binds large fragments too weakly, to the slab and to each other. A star marks what is adsorbed. Energies are electronic, with no zero-point energy unless they say so. PET-MAD ran with D3 dispersion. The slab is Ir150, with its lowest 100 atoms held, in a cell of 1.61 nm² by 30 Å, with a dipole correction. Its k-mesh is 2×2 shifted for structures and 3×3 shifted for energies, which are extrapolated from a Gaussian smearing of 0.2 eV. Each energy had a search for lower electronic states. rev-vdW-DF2's also tested for a magnet, and the other methods have spin only where it found one. In a bond or a structure the slab's atoms are marked (s) and the layer's (l), and z is from the slab's highest atom under the layer alone. Atoms count as bonded within 1.22 times the sum of their covalent radii plus 0.1 Å, and hollows of different stacking aren't told apart. Wavenumbers are with the slab held still, so by the reduced mass the stretch of a bond to one of its atoms is too low, by up to about half where that atom is much the lighter. The layer is held still too, so the stretch of a heavy atom's bond to one of its light atoms can be several times too low. The layer serves as the surface. Its atoms stay near their places in the lowest arrangement found in which all touch the slab, and none of the slab's moves by over about 1.8 Å. Each energy is taken against that layer alone. Whatever the equation names is added to the whole layer. Whether such a layer would form, or last at a process's temperature, isn't tested here.", "the_layer_alone_in_rev-vdW-DF2": {"copies_by_their_bonds": {"B to 2 Ir": 13, "B to 3 Ir": 13, "B to 1 Ir": 10, "no bond to the slab": 1}, "contacts_of_bonding_length_between_copies": {"B–B": 57}}, "known_errors": ["Against 9 binding energies of H, O and small molecules on Ru, Rh and Ir, derived from measurements, the mean absolute error was 0.33 eV (29% of the mean size) in rev-vdW-DF2, 0.49 (43%) in r²SCAN+rVV10, 0.33 (29%) in optB88-vdW and 0.29 (25%) in RPBE. In rev-vdW-DF2, all of them were too strong. RPBE's error is mostly that of NH₃ and two alkanes, which it binds too weakly or not at all. In rev-vdW-DF2, 7 differences between them of over 0.2 eV (0.61 on average) were 25% off, and 100% had the right sign. So rev-vdW-DF2 missed our pass mark (0.2 eV and 25%, with differences under 50% off and 85% right in sign). Trends between faces are barely tested. No measured case had a halogen, a precursor or a large ligand, or was on Mo or a compound.", "In all 26 whole reactions that were checked against tabulated enthalpies (of metal halides, carbonyls and RuO₄), all four methods put the way from the gaseous precursor to the film too far uphill, by a mean 1.6 to 1.9 eV a molecule (47% to 57% of the mean size). Their spread doesn't show this error, and how it's shared among the steps is unknown.", "That check is of clean faces. Among spectators only two values were checked, water's binding among O on Ru and CO's barrier to burning among O on Rh (with 0.44 of a layer, against the measured 0.5), and the mean absolute error was 0.18 eV (20% of the mean size) in rev-vdW-DF2, 0.33 (37%) in r²SCAN+rVV10, 0.18 (21%) in optB88-vdW and 0.27 (30%) in RPBE. These are too few for a pass.", "A lower arrangement may exist. A fragment that is no step's reactant has seldom had such a start.", "Of 161 random states and tops on covered faces, a search twice as long from another seed found one lower by over 0.1 eV for 29 (18%), by 1.12 eV at most, and only a higher one for 25. It found one for 1 of the 2 that had none.", "In 14 random cases with no spin in the narrower cells, VASP's r²SCAN+rVV10 gave the saddles' heights over their two ends within 0.008 eV of this program's on average (1.0% of their mean size), and 0.04 eV at worst."], "search": "The learned potential PET-MAD relaxed 112 starts, and then 96 changes to the lowest. The starts brought the free molecule down onto the layer, and as that could bond its centre to the surface, 72 more were docked. Another learned potential relaxed the lowest again, with more starts. DFT relaxed 2 of the proposed structures.", "reaction": "Ir(hfac)(CO)2(g) → Ir(hfac)(CO)2*", "its_energy_eV": {"covered": {"rev-vdW-DF2": -3.79, "r²SCAN+rVV10": -4.19, "optB88-vdW": -3.73, "RPBE": -0.87, "range": "3.32 eV, 106% of their mean size (0.46 eV without RPBE)", "signs": "agree"}, "clean": {"rev-vdW-DF2": -2.85, "r²SCAN+rVV10": -3.62, "optB88-vdW": -2.84, "RPBE": -0.07}}, "rise_from_the_clean_face_eV": {"rev-vdW-DF2": -0.94, "r²SCAN+rVV10": -0.57, "optB88-vdW": -0.89, "RPBE": -0.8, "range": "0.37 eV, 46% of their mean size (0.37 eV without RPBE)", "signs": "agree"}, "in_rev-vdW-DF2": {"bonded": "Ir to 2 B; O to 1 B (×2); C to 1 B (×2)", "bonded_on_the_clean_face": "Ir to 3 Ir; C to 1 Ir (×4)", "bonds_to_the_slab_Å": {"Ir1–B(l)": [2.12, 2.48], "O6–B(l)": [1.45], "C7–B(l)": [1.59], "C8–B(l)": [1.66], "O11–B(l)": [1.38]}, "own_bonds_Å": {"Ir1–C2": 1.84, "C2–O3": 1.15, "Ir1–C4": 2.01, "C4–O5": 1.14, "Ir1–O6": 2.13, "O6–C7": 1.45, "C7–C8": 1.54, "Ir1–C10": 2.23, "C8–C10": 1.54, "C10–O11": 1.41, "C10–C12": 1.54, "C12–F13": 1.36, "C12–F14": 1.35, "C12–F15": 1.35, "C7–C16": 1.52, "C16–F17": 1.35, "C16–F18": 1.36, "C16–F19": 1.36}, "bader_charge_e": -2.42, "bader_charges_e": {"Ir1": 0.6, "C2": 0.99, "O3": -1.09, "C4": 1.03, "O5": -1.07, "O6": -1.23, "C7": -0.08, "C8": -0.44, "C10": 0.43, "O11": -1.32, "C12": 1.74, "F13": -0.62, "F14": -0.64, "F15": -0.63, "C16": 1.73, "F17": -0.64, "F18": -0.63, "F19": -0.62}, "work_function_eV": {"the_layer_alone": 5.33, "with_it": 5.42}, "structure_Å": "Ir1 0.00 0.00 3.26; C2 -1.21 1.25 3.89; O3 -1.86 2.01 4.46; C4 0.95 0.17 5.03; O5 1.50 0.44 5.99; O6 1.39 -1.54 2.80; C7 1.04 -2.89 3.23; C8 -0.46 -3.05 3.48; H9 -0.62 -3.68 4.38; C10 -1.31 -1.77 3.61; O11 -2.37 -1.86 2.69; C12 -2.02 -1.71 4.97; F13 -2.75 -2.84 5.19; F14 -1.14 -1.61 5.99; F15 -2.88 -0.67 5.06; C16 1.95 -3.29 4.38; F17 3.26 -3.17 4.08; F18 1.71 -4.58 4.73; F19 1.73 -2.53 5.49; B(l) 1.16 1.59 1.75; B(l) -0.62 -0.01 1.24; B(l) 1.93 -1.42 1.46; B(l) 1.04 -3.78 1.91; B(l) -0.73 -3.93 2.11; B(l) -2.16 -2.20 1.38"}, "notes_on_the_results": {"doubts": ["Ir(hfac)(CO)2* moves an atom of the slab or the layer by 1.02 Å, so it doesn't simply lie on the face as that was cut."]}, "run_times": ["a search for a fragment's layers with the learned potential PET-MAD (188 atoms): 7,810 s on 16 vCPUs (Intel Xeon).", "anneals by molecular dynamics, and relaxations with a learned potential, and not DFT (187 atoms): 65 s on one shared H100.", "relaxations with a learned potential, and not DFT, 2 runs (187 to 206 atoms): 2 to 33 s each on one shared H100.", "rev-vdW-DF2 relaxation of a slab in our DFT code, 7 runs (187 to 206 atoms): 374 to 1,637 s each on 16 vCPUs (AMD EPYC, Intel Xeon).", "a run of our DFT code that needed more memory, 2 runs (187 atoms): 269 to 346 s each on 16 vCPUs (AMD EPYC).", "rev-vdW-DF2 single point on a slab in our DFT code, with a search for lower electronic states, 3 runs (187 to 206 atoms): 1,068 to 3,195 s each on 32 vCPUs (Intel Xeon).", "a search for a fragment's poses with the learned potential PET-MAD (206 atoms): 3,823 s on 16 vCPUs (AMD EPYC).", "r²SCAN+rVV10 single point on a slab in our DFT code, with a search for lower electronic states (187 atoms): 2,041 s on 16 vCPUs (Intel Xeon).", "optB88-vdW single point on a slab in our DFT code, with a search for lower electronic states (187 atoms): 286 s on 16 vCPUs (Intel Xeon).", "RPBE single point on a slab in our DFT code, with a search for lower electronic states (187 atoms): 291 s on 16 vCPUs (AMD EPYC).", "rev-vdW-DF2 single point on a slab in our DFT code, with a search for lower electronic states (187 atoms): 121 s on 16 vCPUs (AMD EPYC).", "rev-vdW-DF2 force constants of an adsorbate by finite differences in our DFT code, 4 runs (206 atoms): 1,654 to 1,850 s each on 16 vCPUs (AMD EPYC).", "r²SCAN+rVV10 single point on a slab in our DFT code, with a search for lower electronic states (206 atoms): 504 s on 32 vCPUs (AMD EPYC).", "optB88-vdW single point on a slab in our DFT code, with a search for lower electronic states (206 atoms): 367 s on 32 vCPUs (Intel Xeon).", "RPBE single point on a slab in our DFT code, with a search for lower electronic states (206 atoms): 230 s on 32 vCPUs (AMD EPYC)."]}